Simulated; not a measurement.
{"material": "amorphous SiO₂/largely crystalline HfO₂ with an oxide layer of 50% La and 50% Li", "family": "dipole layers between amorphous silica and largely crystalline hafnia", "design": {"dopant": "La", "codopant": "Li", "share": 50}, "added_cations_1e14_per_cm2": {"La": 3.63, "Li": 3.63}, "method": "Learned potentials made this structure. NEP89 quenched the two films, and PET-MAD relaxed them, and then, with every mass set to 25 u, melted the middle of the stack at 5000 K, held it at 3200 K for 4.5 ps, cooled it to 1400 K in 9 ps and then to 100 K, and relaxed it. r²SCAN at 500 eV (PAW, Γ point, dipole correction) then relaxed it for up to 12 steps, towards 0.12 eV/Å. Atoms tagged 0 stayed where the potentials put them, and those tagged 2 moved as one body. The undoped stacks' and crystalline oxides' values were calculated beforehand in the DFT code, with the same PAW files. A threshold shift is the vacuum step of a blank, which is the same stack with a layer of HfO₂, less this stack's.", "check_against_measurements": "This method missed its check: for six elements, differences between mean shifts were 0.32 V off, where 0.25 was allowed and predicting no change gives 0.44. That supports a large change's direction, and not its size. The other quantities are unchecked. No measured shift was compared for Li.", "limits": "There is no silicon channel, gate metal or fixed charge, and the layer was put at the interface by hand. The potentials have no explicit long-range electrostatics. PET-MAD's energies favour large dipoles more than r²SCAN's do, so it probably exaggerates differences between layers. The slab's free faces can set its gap. The melt's height is fixed by an assumed volume for each oxide, which the added thickness mostly repeats.", "note": "This is one small glass. Its step scatters from glass to glass by 0.6 to 1.2 V, depending on the layer, so only the mean of many is a prediction. A state's shares are as the DFT code divides it among the atoms, and another division would give other shares.", "zero_of_the_shifts": "The blank only adds HfO₂ to HfO₂, which should shift nothing, yet its vacuum step lies 0.26 ± 0.05 V from that of the stack with no layer, for an unknown cause. So the zero of these shifts is unsure by about that much, and those from the blank were mostly more negative than the measured ones.", "threshold_shift_of_all_cells_V": {"mean": -0.989, "standard_error": 0.079, "cells": 128, "mean_from_the_stack_with_no_layer": -0.724}, "r2SCAN": {"vacuum_step_hafnia_less_silica_eV": -1.635, "slab_gap_eV": 3.393, "highest_filled_state_shares": {"Si": 0.06, "O": 0.92, "Hf": 0.0, "La": 0.0, "Li": 0.02}, "lowest_empty_state_shares": {"Si": 0.0, "O": 0.42, "Hf": 0.54, "La": 0.03, "Li": 0.0}, "threshold_shift_V": -0.16, "largest_force_left_eV_per_angstrom": 0.077, "dopants": {"La": {"effective_coordination_number": 4.98, "oxygen_bond_angstrom": 2.407, "share_of_its_oxygens_on_Si": 0.74, "share_of_its_oxygens_on_Hf": 0.37}, "Li": {"effective_coordination_number": 3.15, "oxygen_bond_angstrom": 1.96, "share_of_its_oxygens_on_Si": 0.5, "share_of_its_oxygens_on_Hf": 0.5}}, "Si_O_Si_bridges": 41, "oxygens_on_one_Si": 14, "O_O_bonds": 0}, "structure_from_the_learned_potentials": {"cell_angstrom": [10.5, 10.5, 28.0], "elements": "Si O O Si O O Si O O O O O O O O O O O Si Si O Si O O O O Si Si O O Si O O Si Si O Si O Si Si O O O O Si Si O O O O O O O Si Si O O O Si Si Si O O Si O O O Si O O O Si O O O O Hf O O O O Hf O O O O Hf O O O O O O Hf O Hf O O Hf O O O O Hf Hf Hf Hf Hf O Hf Hf Hf Hf O Hf Hf Hf O Hf O O O O Hf O Hf O O O O O O O O O O Hf O O Hf O Hf O O La O La O O Li O La O Li O La Li Li O O", "tags": "0010011010001101100100001001101110110010011110000110110111001001011101011112112111121122221212222122122211212111212211221112211122121222112221121111111111111111", "positions_angstrom": [[9.808, 4.388, 5.953], [6.827, 3.411, 7.747], [1.086, 9.159, 13.369], [0.954, 9.727, 6.4], [6.502, 7.398, 5.404], [4.959, 6.892, 9.903], [2.989, 4.498, 9.158], [2.878, 5.903, 8.309], [8.268, 7.417, 9.765], [0.759, 0.532, 5.415], [5.803, 4.938, 5.956], [9.678, 7.114, 7.408], [5.681, 8.07, 13.583], [7.533, 2.058, 11.85], [9.866, 4.404, 7.568], [3.103, 8.44, 9.062], [4.926, 1.794, 12.45], [4.779, 7.23, 7.241], [6.358, 0.833, 6.388], [6.108, 1.365, 11.379], [8.28, 4.0, 5.559], [10.03, 7.358, 5.845], [0.396, 3.266, 5.46], [7.738, 0.859, 7.287], [6.158, 4.545, 10.118], [0.888, 8.255, 5.719], [6.811, 3.658, 6.15], [9.601, 6.927, 10.625], [1.198, 10.228, 10.147], [4.859, 0.7, 7.104], [10.422, 4.415, 9.128], [0.036, 6.02, 9.678], [6.208, 10.267, 11.518], [3.263, 0.778, 7.539], [5.828, 3.355, 9.038], [3.571, 4.838, 10.703], [3.914, 7.117, 8.584], [10.159, 9.804, 7.422], [8.73, 1.447, 12.723], [6.037, 6.415, 6.6], [4.265, 3.652, 8.566], [1.56, 3.819, 13.47], [5.901, 1.961, 9.857], [1.522, 3.881, 9.125], [5.077, 5.521, 10.817], [0.844, 1.93, 6.265], [7.196, 6.24, 7.758], [6.655, 10.052, 5.407], [10.175, 5.834, 5.278], [1.104, 1.284, 14.339], [6.009, 3.123, 15.166], [2.39, 1.992, 6.828], [10.107, 8.476, 10.975], [2.773, 9.798, 9.961], [7.415, 8.677, 5.802], [9.241, 6.321, 12.044], [9.529, 3.628, 10.132], [3.313, 0.622, 9.147], [9.21, 0.554, 7.934], [8.287, 7.394, 8.176], [1.156, 10.144, 14.643], [6.299, 2.237, 5.544], [8.869, 8.301, 5.157], [10.174, 10.076, 10.608], [10.222, 1.77, 7.465], [3.743, 6.161, 14.153], [3.491, 9.568, 11.363], [5.302, 6.536, 13.866], [7.6, 8.695, 7.444], [9.132, 0.2, 9.519], [2.43, 9.941, 7.068], [0.499, 2.801, 14.132], [5.05, 3.126, 17.777], [1.353, 7.755, 16.879], [6.384, 5.472, 19.117], [6.356, 8.96, 22.832], [6.29, 4.5, 16.646], [4.648, 8.521, 17.22], [2.858, 8.962, 22.833], [2.651, 9.852, 15.309], [9.902, 7.864, 18.694], [9.748, 9.453, 17.375], [2.672, 2.548, 18.613], [4.602, 6.557, 20.829], [9.838, 6.724, 14.839], [5.694, 0.344, 16.143], [4.601, 2.559, 22.405], [9.854, 6.521, 22.79], [1.104, 9.282, 21.02], [2.854, 3.708, 22.843], [7.845, 3.034, 17.014], [6.352, 1.266, 22.776], [8.101, 5.51, 17.058], [2.855, 10.397, 21.3], [1.096, 1.311, 20.82], [6.356, 10.397, 21.303], [4.6, 1.306, 20.82], [2.809, 7.87, 18.932], [9.856, 10.401, 21.306], [9.856, 8.964, 22.838], [9.778, 5.354, 19.104], [4.605, 9.28, 21.014], [8.105, 1.31, 20.824], [4.606, 7.813, 22.41], [1.034, 1.313, 18.777], [7.199, 1.564, 15.738], [1.102, 2.559, 22.41], [3.169, 4.188, 17.554], [6.349, 3.708, 22.833], [1.111, 6.658, 18.667], [8.073, 6.763, 18.71], [9.672, 4.121, 17.299], [8.107, 7.813, 22.411], [6.423, 8.021, 19.005], [6.352, 5.148, 21.309], [2.853, 5.148, 21.316], [4.679, 6.92, 18.76], [1.149, 5.094, 17.281], [1.105, 7.815, 22.415], [9.852, 1.268, 22.781], [6.304, 5.857, 14.979], [3.049, 0.076, 18.99], [1.097, 10.496, 17.318], [9.854, 5.151, 21.317], [8.108, 6.559, 20.828], [2.71, 9.166, 17.31], [9.907, 0.044, 19.191], [6.106, 0.268, 19.033], [8.105, 4.033, 21.023], [8.108, 9.282, 21.018], [2.892, 5.402, 19.216], [2.855, 6.52, 22.786], [8.009, 8.196, 16.984], [2.85, 1.266, 22.771], [1.104, 4.035, 21.028], [6.358, 6.517, 22.781], [6.464, 9.464, 17.491], [3.02, 3.826, 15.665], [4.6, 4.03, 21.018], [8.102, 2.562, 22.41], [9.852, 3.71, 22.842], [4.522, 1.504, 18.81], [10.143, 2.616, 18.426], [1.1, 6.562, 20.832], [1.405, 5.93, 14.97], [4.594, 5.651, 17.178], [4.409, 9.956, 13.322], [8.103, 0.835, 14.1], [10.396, 3.492, 15.493], [9.134, 4.265, 11.767], [5.487, 5.689, 12.373], [3.972, 3.657, 13.652], [9.619, 0.26, 12.003], [5.901, 8.708, 10.631], [9.707, 2.693, 13.098], [9.385, 8.371, 13.466], [8.087, 6.66, 15.62], [8.47, 1.435, 18.86], [8.159, 0.265, 17.143], [10.24, 9.712, 15.393]]}, "structure_after_r2SCAN": {"cell_angstrom": [10.5, 10.5, 28.0], "elements": "Si O O Si O O Si O O O O O O O O O O O Si Si O Si O O O O Si Si O O Si O O Si Si O Si O Si Si O O O O Si Si O O O O O O O Si Si O O O Si Si Si O O Si O O O Si O O O Si O O O O Hf O O O O Hf O O O O Hf O O O O O O Hf O Hf O O Hf O O O O Hf Hf Hf Hf Hf O Hf Hf Hf Hf O Hf Hf Hf O Hf O O O O Hf O Hf O O O O O O O O O O Hf O O Hf O Hf O O La O La O O Li O La O Li O La Li Li O O", "tags": "0010011010001101100100001001101110110010011110000110110111001001011101011112112111121122221212222122122211212111212211221112211122121222112221121111111111111111", "positions_angstrom": [[9.808, 4.388, 5.953], [6.827, 3.411, 7.747], [1.275, 9.155, 13.203], [0.954, 9.727, 6.4], [6.502, 7.398, 5.404], [4.968, 6.936, 9.882], [3.004, 4.506, 9.169], [2.878, 5.903, 8.309], [8.301, 7.367, 9.759], [0.759, 0.532, 5.415], [5.803, 4.938, 5.956], [9.678, 7.114, 7.408], [5.862, 8.119, 13.605], [7.623, 2.055, 11.794], [9.866, 4.404, 7.568], [3.062, 8.429, 9.0], [5.034, 1.734, 12.425], [4.779, 7.23, 7.241], [6.358, 0.833, 6.388], [6.21, 1.345, 11.328], [8.28, 4.0, 5.559], [10.03, 7.358, 5.845], [0.396, 3.266, 5.46], [7.738, 0.859, 7.287], [6.182, 4.567, 10.08], [0.888, 8.255, 5.719], [6.811, 3.658, 6.15], [9.65, 6.903, 10.582], [1.249, 10.24, 10.19], [4.859, 0.7, 7.104], [10.449, 4.406, 9.116], [0.105, 6.011, 9.644], [6.317, 10.254, 11.431], [3.263, 0.778, 7.539], [5.833, 3.365, 9.027], [3.626, 4.878, 10.704], [3.914, 7.117, 8.584], [10.159, 9.804, 7.422], [8.792, 1.434, 12.703], [6.037, 6.415, 6.6], [4.265, 3.652, 8.566], [1.738, 3.784, 13.265], [5.922, 1.973, 9.843], [1.547, 3.867, 9.129], [5.136, 5.569, 10.782], [0.844, 1.93, 6.265], [7.196, 6.24, 7.758], [6.655, 10.052, 5.407], [10.175, 5.834, 5.278], [1.324, 1.269, 14.169], [6.16, 3.137, 15.116], [2.39, 1.992, 6.828], [10.157, 8.458, 10.905], [2.79, 9.777, 9.915], [7.415, 8.677, 5.802], [9.322, 6.302, 12.009], [9.552, 3.633, 10.123], [3.328, 0.619, 9.142], [9.21, 0.554, 7.934], [8.287, 7.394, 8.176], [1.355, 10.136, 14.473], [6.299, 2.237, 5.544], [8.869, 8.301, 5.157], [10.208, 10.065, 10.594], [10.222, 1.77, 7.465], [3.939, 6.203, 14.112], [3.666, 9.472, 11.212], [5.495, 6.571, 13.832], [7.6, 8.695, 7.444], [9.167, 0.208, 9.521], [2.43, 9.941, 7.068], [0.694, 2.774, 13.958], [5.332, 3.16, 17.728], [1.743, 7.616, 16.657], [6.681, 5.395, 18.831], [6.654, 8.884, 22.629], [6.549, 4.536, 16.597], [4.938, 8.442, 17.03], [3.155, 8.887, 22.631], [2.861, 9.853, 15.132], [10.218, 7.802, 18.456], [9.955, 9.43, 17.211], [2.975, 2.398, 18.303], [4.9, 6.481, 20.627], [10.068, 6.747, 14.738], [5.659, 0.586, 16.595], [4.898, 2.484, 22.203], [10.152, 6.445, 22.588], [1.402, 9.206, 20.818], [3.152, 3.632, 22.641], [8.093, 2.976, 16.91], [6.65, 1.191, 22.574], [8.422, 5.455, 16.876], [3.152, 10.321, 21.098], [1.394, 1.236, 20.618], [6.654, 10.322, 21.101], [4.898, 1.231, 20.618], [3.085, 7.82, 18.767], [10.153, 10.326, 21.104], [10.154, 8.889, 22.636], [10.064, 5.294, 18.926], [4.903, 9.204, 20.812], [8.402, 1.235, 20.622], [4.904, 7.738, 22.208], [1.349, 1.212, 18.587], [7.271, 1.595, 15.755], [1.4, 2.484, 22.208], [3.428, 4.098, 17.375], [6.647, 3.632, 22.631], [1.407, 6.589, 18.468], [8.386, 6.704, 18.517], [9.968, 4.05, 17.146], [8.405, 7.738, 22.208], [6.686, 7.931, 18.883], [6.65, 5.072, 21.107], [3.151, 5.073, 21.114], [4.919, 6.852, 18.574], [1.41, 5.011, 17.122], [1.403, 7.74, 22.213], [10.15, 1.193, 22.579], [6.538, 5.866, 14.881], [3.334, -0.019, 18.809], [1.355, 10.35, 17.172], [10.152, 5.075, 21.114], [8.405, 6.484, 20.626], [2.992, 9.093, 17.13], [10.149, -0.014, 18.987], [6.467, 0.152, 18.992], [8.403, 3.958, 20.821], [8.406, 9.206, 20.816], [3.176, 5.333, 19.021], [3.152, 6.445, 22.584], [8.247, 8.133, 16.86], [3.148, 1.19, 22.569], [1.401, 3.959, 20.826], [6.655, 6.442, 22.579], [6.698, 9.37, 17.454], [3.217, 3.753, 15.491], [4.898, 3.955, 20.816], [8.4, 2.486, 22.208], [10.15, 3.635, 22.64], [4.873, 1.365, 18.475], [10.458, 2.521, 18.218], [1.398, 6.486, 20.63], [1.62, 5.875, 14.809], [4.811, 5.614, 16.985], [4.497, 9.92, 13.205], [8.122, 0.869, 14.08], [10.637, 3.474, 15.327], [9.208, 4.27, 11.761], [5.621, 5.758, 12.31], [4.171, 3.666, 13.51], [9.649, 0.206, 12.008], [5.544, 8.863, 10.513], [9.835, 2.64, 13.017], [9.521, 8.354, 13.385], [8.332, 6.586, 15.457], [8.759, 1.398, 18.708], [8.314, 0.178, 16.942], [10.45, 9.733, 15.244]]}, "run_times": ["melt and quench of 2 cells with the learned potential PET-MAD, 64 runs (160 atoms): 3,018 to 5,734 s each on 4 vCPUs (AMD EPYC, Intel Xeon).", "r²SCAN relaxation, 128 runs (160 atoms): 147 to 932 s each on 16 vCPUs (AMD EPYC, Intel Xeon).", "HSE06 single point, 4 runs (160 atoms): 391 to 880 s each on 16 vCPUs (AMD EPYC, Intel Xeon)."]}